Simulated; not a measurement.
{"formula": "WMoRu6", "space_group": "P-6m2", "property": "orbital make-up of the electronic states", "method": {"name": "r²SCAN, with Löwdin's projections of the states", "program": "our DFT code", "known_error": "In our tests on 61 crystals, our DFT code and VASP agreed within 0.05 eV on a centre and 1 point on a share nine times in ten, but another choice of orbitals often changes a share by 10 to 60% of itself, and typically moves a centre by 0.1 eV, or by 0.3 for an early metal's d and 0.7 for a metal's p."}, "notes": ["Our DFT code projects the states on free atoms' orbitals, made orthogonal by Löwdin's method, and our own script averages over energy, so counts and shares are approximate.", "A shell's centre is the mean energy of the middle 80% of its filled states, over all its element's atoms, and its marks are the means around their 10% and 90% points. Its count includes its share of the bonds, so a formally empty shell has one too.", "Energies are from the Fermi level, and states are counted down to −12 eV, or −17 for W 5d and Mo 4d. A shell may have gaps between its marks, so its centre is a mean and needn't be a level. Weight in a distant band can pull a mark far out, and the centre too.", "Densities of states are of both spins, and are converged to about 5%, except beside narrow peaks and in dips. Those at the Fermi level are averaged over about 0.1 eV, so beside a steep edge they take in its tail.", "The rest of the states lies in shells that aren't named, such as most elements' outer s, or in no orbital, as between the atoms. Most metals' empty p shells aren't projected on, so their neighbours' counts and shares take in part of that weight.", "These states are calculated without spin–orbit coupling, which would split W 5d."], "values": {"filled_shells": {"W 5d": {"electrons_per_atom": 4.8, "centre_eV": -2.89, "lower_mark_eV": -5.4, "upper_mark_eV": -0.5}, "Mo 4d": {"electrons_per_atom": 5.1, "centre_eV": -2.75, "lower_mark_eV": -5.3, "upper_mark_eV": -0.4}, "Ru 4d": {"electrons_per_atom": 7.2, "centre_eV": -2.85, "lower_mark_eV": -5.2, "upper_mark_eV": -0.7}}, "states_at_the_fermi_level_per_eV_per_atom": 0.99, "mean_states_per_eV_per_atom_in_ranges_from_the_fermi_level": {"−1.5 to 0 eV": 1.25, "−0.3 to 0 eV": 1.23, "0 to 0.3 eV": 0.77, "0 to 1.5 eV": 0.6}, "shares_at_the_fermi_level_percent": {"Ru 4d": 74, "Mo 4d": 8, "W 5d": 7, "the rest": 10}, "states_at_the_fermi_level_per_eV_per_atom_of_its_element": {"W 5d": 0.58, "Mo 4d": 0.66, "Ru 4d": 0.98}}, "structure": {"cell": {"a": 5.466, "c": 4.331}, "sites": [["W", "1a", 0, 0, 0], ["Mo", "1d", "1/3", "2/3", 0.5], ["Ru", "3j", 0.4996, 0.5004, 0], ["Ru", "3k", 0.8331, 0.1669, 0.5]], "relaxed_in": "r²SCAN", "starting_structure": "a calculated one from the Open Quantum Materials Database"}, "ground_state": {"method": "r²SCAN", "program": "our DFT code", "energy_above_hull_meV_per_atom": 0, "magnetic_order": "none"}, "notes_on_the_results": {"notes": ["Within 1.5 eV of the Fermi level the density of states, per eV and atom and averaged over about 0.1 eV, is highest (1.61) at the lower end of that range. Within 1.5 eV of the Fermi level it is lowest (0.44) at +0.60 eV."]}, "run_times": {"this_property": ["Our DFT code, r²SCAN single point with density of states (8 atoms, 8×8×8 k-mesh, 2,940-point k-mesh for the density of states): 75 s on 4 vCPUs (AMD EPYC)."]}}